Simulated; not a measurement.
{"formula": "Au5GeBi2", "space_group": "Cm", "property": "electric field gradients and quadrupole couplings", "method": {"name": "r²SCAN", "program": "dft", "known_error": "These runs use's own PAW data, which differ from the ground state's."}, "notes": ["Spin–orbit coupling is left out, which can move the gradients at and beside Au and Bi. In our tests it moved some heavy elements' by next to nothing, and Bi's in Bi₂Se₃ by over half."], "structure": {"cell": {"a": 6.808, "b": 8.974, "c": 5.944, "beta": 109.95}, "sites": [["Au", "2a", 0, 0, 0], ["Au", "2a", 0.2116, 0, 0.5971], ["Au", "2a", 0.4469, 0, 0.2681], ["Au", "4b", 0.2477, 0.239, 0.9449], ["Ge", "2a", 0.586, 0, 0.9132], ["Bi", "4b", 0.3228, 0.3029, 0.4603]], "relaxed_in": "r²SCAN", "starting_structure": "a calculated one from the Alexandria database"}, "values": {"sites": {"Au1": {"Vzz_1e21_V_per_m2": 16.0, "asymmetry": 0.03, "isotope": "197Au", "quadrupole_coupling_size_MHz": 212, "highest_NQR_line_MHz": 106}, "Au2": {"Vzz_1e21_V_per_m2": -3.99, "asymmetry": 0.51, "isotope": "197Au", "quadrupole_coupling_size_MHz": 52.8, "highest_NQR_line_MHz": 27.5}, "Au3": {"Vzz_1e21_V_per_m2": -6.97, "asymmetry": 0.22, "isotope": "197Au", "quadrupole_coupling_size_MHz": 92.2, "highest_NQR_line_MHz": 46.5}, "Au4": {"Vzz_1e21_V_per_m2": -15.8, "asymmetry": 0.47, "isotope": "197Au", "quadrupole_coupling_size_MHz": 210, "highest_NQR_line_MHz": 109}, "Ge": {"Vzz_1e21_V_per_m2": 4.95, "asymmetry": 0.32, "isotope": "73Ge", "quadrupole_coupling_size_MHz": 23.4, "highest_NQR_line_MHz": 3.87}, "Bi": {"Vzz_1e21_V_per_m2": 17.8, "asymmetry": 0.52, "Vzz_axis": "at 30° to its shortest bond (to Au)", "isotope": "209Bi", "quadrupole_coupling_size_MHz": 182, "highest_NQR_line_MHz": 29.7}}}, "ground_state": {"method": "r²SCAN", "program": "dft", "energy_above_hull_meV_per_atom": 64, "magnetic_order": "none"}, "notes_on_the_results": {"notes": ["The gradients are for atoms at rest. Vzz is the tensor's principal value of largest size. A coupling is the size of eQVzz/h, for the isotope's tabulated quadrupole moment Q (Stone, IAEA, INDC(NDS)-0833, 2021, and for Bi arXiv:2503.19488). A site's number counts its element's sites in the structure's order.", "By Löwdin's projections in the DFT code, Bi's p orbital along the axis of Vzz holds 1.02 electrons, and the two across it 1.08 each on average. These counts move charge from anions to cations, so they compare only between sites with like neighbours, and to about 0.03 electron. In our tests an imbalance of under 0.2 electron followed the gradient poorly.", "The gradient at Au1, Au2, Au3 and Au4 is less sure than the known error says. Those of linear gold(I) were 11 to 38% too small, and those of square-planar gold(III) up to 1.9 mm/s off, most of all where the measured one is near zero.", "At Au1, Au2, Au3, Au4 and Ge, a coarser mesh of k-points may change the gradient by up to a quarter, or by 0.04 × 10²¹ V/m² where it is small."]}, "run_times": {"this_property": ["r²SCAN single point with electric field gradients (8 atoms, 2,400 k-points): 62 s on 16 vCPUs (Intel Xeon).", "r²SCAN single point with electric field gradients on a coarser k-mesh as a check (8 atoms, 1,152 k-points): 4.0 min on 4 vCPUs (Intel Xeon).", "r²SCAN single point (8 atoms, 567 k-points): 33 s on 16 vCPUs (AMD EPYC).", "Together these used 41 vCPU-minutes."]}}